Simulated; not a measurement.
{"formula": "TaV5Mo2", "space_group": "I4/mmm", "property": "Bader charges", "method": {"name": "r²SCAN, with Bader's analysis of the density", "program": "our DFT code", "known_error": "In our tests on over 100 crystals, our DFT code's and VASP's mean charges of an element differed by 0.01 e in the median, and by about 0.3 e at most, in perchlorates, where our DFT code's match a calculation with all the electrons."}, "notes": ["Sites are numbered by element in the order of the structure's list, and are given only where an element's atoms differ by 0.05 e or more.", "A Bader charge is not an oxidation state: in a salt it's usually smaller, and in an alloy it also counts how the atoms share the space.", "Our own script averages the atoms' charges, and gives any maximum of the density on a bond between two like atoms of a non-metal or metalloid to those atoms.", "Electrons between the atoms, as in an electride, count as an atom's unless the density has a maximum there.", "The values leave out spin–orbit coupling.", "The remaining notes are on the crystal's structure and ground state.", "r²SCAN can give a metal moments that are too large, or that the real one lacks, and can choose the wrong order."], "caution": "The crystal's structure or ground state is in some doubt; see the notes after the results.", "values": {"mean_charges_e": {"Ta": -0.26, "V": 0.4, "Mo": -0.86}, "charges_of_unlike_sites_e": {"V1": 0.31, "V2": 0.42}, "mean_basin_volumes_Å3": {"Ta": 17.9, "V": 12.0, "Mo": 19.0}}, "structure": {"cell": {"a": 6.149, "c": 6.137}, "sites": [["Ta", "2a", 0, 0, 0], ["V", "2b", 0, 0, 0.5], ["V", "8f", 0.25, 0.25, 0.25], ["Mo", "4c", 0, 0.5, 0]], "relaxed_in": "r²SCAN", "starting_structure": "a calculated one from the Alexandria database"}, "ground_state": {"method": "r²SCAN", "program": "our DFT code", "energy_above_hull_meV_per_atom": 87, "magnetic_order": "ferromagnetic", "kind_of_order_is_decided_in_this_method": false}, "notes_on_the_results": {"notes": ["The remaining notes are on the crystal's structure and ground state.", "The magnetic order is undecided, since the lowest states are too close to rank with confidence."]}, "run_times": {"this_property": ["Our DFT code, r²SCAN single point with Bader charges (8 atoms, 768 k-points, spin-polarised): 87 s on 4 vCPUs (Intel Xeon)."]}}